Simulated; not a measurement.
{"series": "Loss of NEtMe from Zr(NEtMe)ₙCp₄₋ₙ as a radical, in the gas", "what_changes": "the number of NEtMe ligands, n", "about": "These values are gathered from the members' own records, and the series may have further members that aren't given here. A pair of members is compared in the methods that have both. The methods disagree on it if two put it in opposite orders, each by more than any stated margin, and it's otherwise too close to tell if one is within that margin. Signs are counted likewise. A percentage is null where the mean size is within the margin. Agreement between methods doesn't show that they're right.", "quantities": [{"quantity": "the reaction's enthalpy at 298 K, in kJ/mol", "methods_and_checks": ["Single points, in Gaussian bases, on PBE0-D3(BJ) structures, with shared vibrational and spin–orbit terms. CCSD(T) is in a triple-zeta basis, with MP2's correction to quadruple zeta. A member may never have been made. The check that follows covers only the members that are marked as within it. On 30 measured transition metals' bond enthalpies (nearly all to F, Cl or methyl, and none of them to Zr or Hf), ωB97M-V is off by a mean of 18 kJ/mol (4.8%), and passes the marks that were set beforehand."], "members": [{"member": "ZrCp2(NEtMe)2", "ωB97M-V": 289.3, "PBE0-D3(BJ)": 273.6, "r²SCAN-D4": 268.2, "ωB97M(2)": 297.8}, {"member": "ZrCp(NEtMe)3", "ωB97M-V": 340.6, "PBE0-D3(BJ)": 326.0, "r²SCAN-D4": 317.2, "ωB97M(2)": 348.5}, {"member": "Zr(NEtMe)4", "ωB97M-V": 372.9, "PBE0-D3(BJ)": 355.8, "r²SCAN-D4": 342.8, "ωB97M(2)": 375.2}], "agreement": {"margin": 4.0, "all methods": {"on_each_member's_sign": {"agree": 3, "disagree": 0}, "on_each_pair's_order": {"agree": 3, "disagree": 0}}, "PBE0-D3(BJ) against ωB97M-V": {"on_each_member's_sign": {"agree": 3, "disagree": 0}, "on_each_pair's_order": {"agree": 3, "disagree": 0}, "mean_difference": -15.8, "mean_absolute_difference_as_percent_of_the_mean_size": 4.7, "mean_absolute_difference_in_changes_between_members_as_percent_of_their_mean_size": 3.0}, "r²SCAN-D4 against ωB97M-V": {"on_each_member's_sign": {"agree": 3, "disagree": 0}, "on_each_pair's_order": {"agree": 3, "disagree": 0}, "mean_difference": -24.9, "mean_absolute_difference_as_percent_of_the_mean_size": 7.4, "mean_absolute_difference_in_changes_between_members_as_percent_of_their_mean_size": 10.8}, "ωB97M(2) against ωB97M-V": {"on_each_member's_sign": {"agree": 3, "disagree": 0}, "on_each_pair's_order": {"agree": 3, "disagree": 0}, "mean_difference": 6.23, "mean_absolute_difference_as_percent_of_the_mean_size": 1.9, "mean_absolute_difference_in_changes_between_members_as_percent_of_their_mean_size": 7.4}}}, {"quantity": "the length of the bond that breaks, in Å", "methods_and_checks": ["Relaxed in PBE0-D3(BJ), in the DFT code. On 33 measured gas-phase bond lengths, PBE0-D3(BJ) is off by a mean of 0.009 Å (0.5%), and passes the marks that were set beforehand."], "members": [{"member": "ZrCp2(NEtMe)2", "PBE0-D3(BJ)": 2.089}, {"member": "ZrCp(NEtMe)3", "PBE0-D3(BJ)": 2.071}, {"member": "Zr(NEtMe)4", "PBE0-D3(BJ)": 2.067}]}]}